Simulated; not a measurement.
{"formula": "CuGa3As2Se2", "space_group": "P-4m2", "property": "point defect", "of": {"defect": "C on As's site"}, "method": {"name": "DD-RSH-CAM supercell at one k-point, with the atoms held where r²SCAN left them after a search in PBEsol, and corrected for its size", "program": "VASP 6.6.1, with our DFT code for the band gap and the permittivities, and pydefect 0.10.1 for the correction", "known_error": "Four deep acceptors' levels were 0.4 to 1.2 eV deeper than measured."}, "notes": ["Those differ slightly, which adds to the error of any difference between the runs, and can by itself fail a check.", "Only the nearest neighbours are listed, so longer bonds may be left out.", "A shallow level's depth isn't the hybrid's own, since the model takes its mass and permittivity from the study in r²SCAN.", "The remaining notes are on the crystal's structure and ground state.", "r²SCAN puts Cu's and Ag's filled d levels too high, so such a compound's gap is typically 0.6 to 1.1 eV too narrow, and can close."], "caution": "Some of these results are doubtful; see the notes after them.", "structure": {"cell": {"a": 3.976, "c": 11.282}, "sites": [["Cu", "1a", 0, 0, 0], ["Ga", "1d", 0, 0, 0.5], ["Ga", "2f", 0.5, 0.5, 0.2484], ["As", "2g", 0, 0.5, 0.3737], ["Se", "2g", 0, 0.5, 0.8801]], "relaxed_in": "r²SCAN", "starting_structure": "a calculated one, made by putting other elements into a structure from the Materials Project or the Crystallography Open Database and relaxing it with the learned potential PET-OMat"}, "values": {"host_band_gap_eV": 1.29, "stable_charges": [0, -1], "transition_levels": [{"charges": "0/-1", "above_valence_band_eV": 0.05, "below_conduction_band_eV": 1.24, "kind": "shallow acceptor"}]}, "ground_state": {"method": "r²SCAN", "program": "our DFT code", "energy_above_hull_meV_per_atom": 9, "magnetic_order": "none"}, "notes_on_the_results": {"notes": ["Charges from +1 to −1 were calculated, in a supercell of 64 atoms whose images lie 11.2 Å apart. There, at one mean-value k-point, away from Γ, VASP relaxed six defect structures with PBEsol, and then, with r²SCAN, the best at each charge that the defect held. A relaxation stops, often at its first step in the second functional, once it is predicted to gain under 4 meV more in the first or 8 meV in the second, and that gain is counted. One that runs out of steps may have up to 50 meV left. The size correction (after Kumagai and Oba) uses a static permittivity of 11.5 to 12.3 by axis, from our DFT code's perturbation theory with r²SCAN. That functional gives this crystal a direct gap of only 0.30 eV, so the permittivity is a rough one, from a coarse k-mesh that avoids the points of high symmetry.", "VASP then ran DD-RSH-CAM on two of the defect's structures and on the perfect cell, with the atoms held. Those are the states that were stable in r²SCAN or might become so, and the hybrid hasn't tested any other charge. The valence-band top is the perfect cell's highest level, moved by r²SCAN's step from its k-point to the true top, and the gap of 1.3 eV is DD-RSH-CAM's by our DFT code. DD-RSH-CAM's share of exact exchange falls from 100% at short range to 9% at long range, which is the inverse of the crystal's electronic permittivity, and is half way between at 0.4 Å. In our tests DD-RSH-CAM gives Cu₂O its measured gap, but makes those of CuCl, CuBr and CuI 0.5 to 0.8 eV too wide.", "As the Fermi level rises through the gap, the defect's charge goes from 0 to −1. (0/−1) is shallow: no deeper state of its hole was found, and a hydrogen-like model with a calculated band mass of 0.53 free-electron masses binds it by roughly 0.05 eV. No positive state was found to be stable in the gap.", "Counting from the valence-band top, the study from r²SCAN's energies, in HSE06's gap of 1.0 eV, has (0/−1) shallow, about 0.05 eV from the valence-band top by a hydrogen-like model.", "At a charge of −1, it has 4 Ga at 2.04 Å, where As had 4 Ga at 2.44 Å.", "In DD-RSH-CAM some of the charge is in a band at a charge of 0, so that state is left out.", "These further numbers aren't settled. A state at a charge of 0 isn't counted, since some of the charge is in a band. If it is counted, then by DD-RSH-CAM's own states, at 0 and −1, (0/−1) lies 0.15 eV above the valence-band top. The energy of so spread a hole depends on the cell. At its one k-point, the perfect crystal's highest filled level lies 0.11 eV below the valence-band top, and the hole gains up to 0.15 eV by exchange with itself."]}, "run_times": {"this_property": ["Our DFT code, r²SCAN DFPT permittivity and Born charges with their ground state (8 atoms, 200 k-points, 1,600-point k-mesh for the density and further k-points of its own for the field's response): 45 s on 16 vCPUs (AMD EPYC).", "Our DFT code, RPA@r²SCAN dielectric matrix at one q-point with its ground state (8 atoms, 4 k-points, 744 empty bands, 150 eV screening cutoff): 13 s on 16 vCPUs (AMD EPYC).", "Our DFT code, DD-RSH-CAM single point (8 atoms, 147 k-points): 80 s on 16 vCPUs (AMD EPYC).", "Our DFT code, DD-RSH-CAM's screened stand-in single point with band energies (8 atoms, 147 k-points, bands at 2 k-points): 1.8 min on 16 vCPUs (AMD EPYC).", "Our DFT code, r²SCAN single point (8 atoms, 50 k-points): 9 s on 4 vCPUs (AMD EPYC).", "Our DFT code, HSE06 single point with band energies, 2 runs (8 atoms, 147 k-points): 71 s (bands at 2 k-points) and 2.4 min (bands at 5 k-points) on 16 vCPUs (AMD EPYC).", "Our DFT code, HSE06 single point (8 atoms, 147 k-points): 47 s on 16 vCPUs (AMD EPYC).", "Our DFT code, r²SCAN single point with band energies (8 atoms, 150 k-points, bands at 4 k-points): 14 s on 4 vCPUs (AMD EPYC).", "Our DFT code, r²SCAN DFPT permittivity and Born charges with their ground state (8 atoms, 50 k-points): 4.5 min on 4 vCPUs (AMD EPYC).", "Our DFT code, r²SCAN DFPT Γ-point phonons with their ground state (8 atoms, 50 k-points): 24 min on 4 vCPUs (AMD EPYC).", "pydefect, finite-size charge corrections, 6 runs: 2 s each on 4 vCPUs, summing to 12 s.", "Its runs, timed or not, include those on the perfect crystal, and the semilocal search for the defect's structures."]}}